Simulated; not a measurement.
{"formula": "CsSbSe2", "space_group": "P2_1/c", "property": "relaxed structure and ground state", "method": {"name": "B3LYP", "program": "dft", "in_general": "The crystal is relaxed with density functional theory in a plane-wave PAW code, using B3LYP, a hybrid functional that was fitted to molecules, with a fifth of exact exchange, with spin. DFT starts from a learned potential's guess (PET-MAD or PET-OMat) where that lies near the starting structure, and from the starting structure too where the guess goes far. A few collinear magnetic orders are tried wherever a moment survives, and the relaxation keeps the starting symmetry unless such an order lowers it. All this is at 0 K, for perfectly ordered crystals, without zero-point energy, spin–orbit coupling, a Hubbard U or long-range dispersion forces. Here r²SCAN relaxes each crystal first and searches its magnetic orders. B3LYP then relaxes it again on a coarser k-mesh, and its energy is corrected to the usual mesh by the change that r²SCAN shows between the two. In HSE06, where we tested it, that leaves an error of about 2 meV per atom in an insulator, and up to 20 in a metal. Where both functionals give a crystal no moments and a gap of over 0.15 eV, and r²SCAN shows that the coarser mesh displaces its structure, that is corrected in the same way."}, "structure": {"cell": {"a": 8.752, "b": 10.596, "c": 7.529, "beta": 99.18}, "sites": [["Cs", "4e", 0.1537, 0.5706, 0.2779], ["Sb", "4e", 0.3777, 0.1524, 0.3225], ["Se", "4e", 0.1941, 0.2489, 0.0341], ["Se", "4e", 0.2785, 0.5697, 0.8004]], "relaxed_in": "B3LYP", "starting_structure": "a measured one from the Crystallography Open Database", "before_relaxation": {"space_group": "P2_1/c", "cell": {"a": 15.47, "b": 10.161, "c": 7.422, "beta": 102.07}, "sites": [["Cs", "4e", 0.1638, 0.061, 0.2057], ["Cs", "4e", 0.3268, 0.5705, 0.2808], ["Sb", "4e", 0.0443, 0.6689, 0.1373], ["Sb", "4e", 0.4498, 0.1643, 0.3532], ["Se", "4e", 0.0854, 0.0627, 0.7108], ["Se", "4e", 0.1523, 0.7426, 0.9416], ["Se", "4e", 0.3315, 0.2482, 0.0303], ["Se", "4e", 0.4061, 0.5771, 0.8084]]}}, "values": {"volume_Å3_per_atom": 43.08, "density_g_per_cm3": 3.98, "band_gap_eV": 2.27, "least_direct_gap_eV": 2.4, "magnetic_order": "none"}, "measured": ["The calculation began from the structure of COD 1540205 (Doklady Akademii Nauk SSSR 252, 872, 1980)."], "notes_on_the_results": {"notes": ["Relaxed CsSbSe₂: space group P2_1/c, 16 atoms in the primitive cell, 43.08 Å³ per atom, 3.98 g/cm³", "The crystal began in space group P2_1/c with 32 atoms in the primitive cell, and ended within 0.03 Å of this higher symmetry.", "Neighbours: Cs has 8 Se at 3.88 to 4.03 Å. Sb has 3 Se (1 at 2.50, 1 at 2.65 and 1 at 2.69 Å) [SbSe₃ trigonal pyramid]. Se1 has 2 Sb at 2.65 and 2.69 Å (107° apart) and 4 Cs at 3.88 to 4.03 Å. Se2 has 1 Sb at 2.50 Å and 4 Cs at 3.91 to 4.02 Å.", "The strongest bonds, judged by their lengths, form layers, and the shortest contact between those is Sb–Se at 3.89 Å.", "DFT ends in this structure both from the starting structure and from a learned potential's guess. Those two relaxations were in r²SCAN, from whose result B3LYP went on.", "Elemental Sb couldn't be calculated in B3LYP, so there is no formation energy.", "Magnetism: no moments.", "r²SCAN had relaxed the crystal to 36.90 Å³ per atom.", "The first relaxation, in r²SCAN, raised the starting structure's symmetry, so B3LYP began with the higher symmetry.", "Band gap (B3LYP): 2.27 eV, indirect, from a point near k = (0.43, 0, 0.28) to the zone-boundary point k = (0.5, 0, 0). At their nearest, the two edges' k-points lie 0.24 Å⁻¹ apart. The least direct gap is 2.40 eV, at the zone-boundary point k = (0.5, 0, 0). On this structure r²SCAN's gap is 1.53 eV, and its least direct gap is 1.66 eV. Here k is in the reciprocal axes of the conventional cell."]}, "run_times": {"this_calculation": ["The learned potential PET-MAD, first guess at the structure, which DFT may not use (32 atoms): 12 s on 4 vCPUs (AMD EPYC).", "r²SCAN single point, 4 runs: from 8 s (16 atoms, 60 k-points) to 29 s (32 atoms, 30 k-points) on 16 vCPUs, summing to 75 s.", "r²SCAN single point (32 atoms, 4 k-points): 14 s on 4 vCPUs (AMD EPYC).", "r²SCAN relaxation, 4 runs (32 atoms): from 16 s (6 k-points, 6 steps) to 66 s (12 k-points, 11 steps) on 16 vCPUs, summing to 2.1 min.", "B3LYP relaxation, 2 runs (32 atoms, 4 k-points): 51 s (2 steps) and 4.8 min (12 steps) on 32 vCPUs (AMD EPYC).", "r²SCAN single point with band energies, 2 runs (16 atoms, 16 k-points): 10 s (bands at 32 k-points) and 18 s (bands at 69 k-points) on 16 vCPUs (AMD EPYC).", "B3LYP single point with band energies (16 atoms, 20 k-points, bands at 2 k-points): 39 s on 32 vCPUs (AMD EPYC).", "Together these used 4.4 vCPU-hours."]}}